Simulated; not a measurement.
{"formula": "FePd4Cu3", "space_group": "P4/mmm", "property": "magnetocrystalline anisotropy and orbital moments", "method": {"name": "r²SCAN with spin–orbit coupling, in the projected form, by second variation, summed by tetrahedra", "program": "dft", "known_error": "On 20 ferromagnetic metals in our tests, given their measured structures and orders, it had the measured easy direction for 16 and the anisotropy constant within a factor of two for 10, but another order can reverse its sign. r²SCAN has no unique form for spins that can tilt. On 60 random magnets with small cells, in the DFT code but with smearing, older PAW data and coarser k-meshes, the spin–orbit part in its multicollinear form, which we trust less, differed from the projected form's by a median of 21%, and had the other sign for 6. In the projected form, second variation came within 10% of self-consistent runs for 56 of the 58 of those that had both."}, "notes": ["The anisotropy is for 0 K, and includes the dipolar energy. We haven't tested the orbital moments against measurements.", "An element's sites are numbered as they come in the structure.", "The remaining notes are on the crystal's structure and ground state.", "r²SCAN can give a metal moments that are too large, or that the real one lacks, and can choose the wrong order."], "caution": "Some of these results are doubtful; see the notes after them.", "structure": {"cell": {"a": 4.18, "c": 6.118}, "sites": [["Fe", "1a", 0, 0, 0], ["Pd", "4i", 0, 0.5, 0.2499], ["Cu", "1b", 0, 0, 0.5], ["Cu", "1c", 0.5, 0.5, 0], ["Cu", "1d", 0.5, 0.5, 0.5]], "relaxed_in": "r²SCAN", "starting_structure": "a calculated one from the Alexandria database"}, "values": {"anisotropy_constant_MJ_per_m3": 0.042, "anisotropy_energy_meV_per_magnetic_atom": 0.028, "easy_axis": "c", "direction_is_clear_of_the_k_point_error": false, "spin_magnetisation_T": 0.45, "orbital_moments_μB": {"spins along c": {"Fe": 0.059, "Pd": 0.019, "Cu2": 0.004}, "spins along a": {"Fe": 0.053, "Pd": 0.018, "Cu2": 0.004}}}, "ground_state": {"method": "r²SCAN", "program": "dft", "energy_above_hull_meV_per_atom": 0, "magnetic_order": "ferromagnetic"}, "notes_on_the_results": {"notes": ["Spin–orbit coupling is added to the collinear state by second variation. In r²SCAN the spin moments within atomic spheres are Fe 3.50, Pd 0.17, Cu2 0.04 μB.", "The easy axis comes out as c. Spins at right angles to it, along a, cost 0.0279 meV per magnetic atom more, so K = 0.042 MJ/m³, to within about 0.025 from the k-points and how they are summed. K is too near its error, so which direction is easier isn't settled.", "In meV per magnetic atom, the energy along a less that along c is made of +0.0264 from spin–orbit coupling in second variation with smearing, +0.0206 from removing the smearing and −0.0191 from the dipolar fields between the atoms (without a sample's shape). Half the change in each element's spin–orbit energy is Fe +0.0550, Pd −0.0362, Cu +0.0111. That splits what two elements cause together equally between them, and would add up to the first part if second order were exact. The shares leave out what removing the smearing adds, so they are at best a rough guide to which element causes the anisotropy.", "Orbital moments are means over a site's atoms, projected on orthogonalised (Löwdin) atomic orbitals, in second variation, and positive where parallel to the atom's spin.", "The anisotropy field 2|K|/M would be 0.235 T and the hardness 0.51, but no field, magnetic hardness or energy product is given as a value, since K's sign isn't settled.", "The dipolar part is summed over the spin density of the run without spin–orbit coupling. It leaves out each atom's field on itself, taking an atom to be all the points that lie nearest to it.", "In its projected form, r²SCAN sees the spin density only along the direction that is being tested, so a tilt of the spins away from that direction has no exchange field.", "The finest k-mesh has 3,456 points. The directions' energies are summed on it by tetrahedra, which have no smearing but converge more slowly with the k-mesh. The density, the spin and orbital moments and the elements' shares have a Gaussian smearing of 0.1 eV. The PAW data and the cutoff, of 561 eV, are the defaults of the DFT code."]}, "run_times": {"this_property": ["r²SCAN single point (8 atoms, 432 k-points, spin-polarised): 24 s on 4 vCPUs (Intel Xeon).", "NumPy and SciPy, dipolar sum over the spin density: 4 s on 4 vCPUs (Intel Xeon).", "r²SCAN single point with force-theorem magnetic anisotropy, continued from the converged state (8 atoms, 432 k-points, 3,456-point k-mesh for the non-self-consistent bands, spin-polarised): 3.9 min on 4 vCPUs (Intel Xeon).", "Together these used 17 vCPU-minutes."]}}